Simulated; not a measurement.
{"formula": "ZnInTiF6", "space_group": "C2/c", "property": "Bader charges", "method": {"name": "r²SCAN+U (U = 1.4 eV on Ti), with Bader's analysis of the density", "program": "our DFT code", "known_error": "In our tests on over 100 crystals, our DFT code's and VASP's mean charges of an element differed by 0.01 e in the median, and by about 0.3 e at most, in perchlorates, where our DFT code's match a calculation with all the electrons."}, "notes": ["A Bader charge is not an oxidation state: in a salt it's usually smaller, and in an alloy it also counts how the atoms share the space.", "Our own script averages the atoms' charges, and gives any maximum of the density on a bond between two like atoms of a non-metal or metalloid to those atoms.", "The remaining notes are on the crystal's structure and ground state.", "In our tests on five chlorides and bromides, the gap in r²SCAN with a U was up to 1.5 eV too narrow. We have tested no fluoride, whose gap may be several eV too narrow.", "r²SCAN+U can choose the wrong magnetic order, or give one to a crystal that really has none.", "A U can give moments to a compound with one d electron that really has none, as it does the metal SrVO₃, and VO₂, whose ions really pair.", "With a U, an order of the d orbitals can distort a crystal far more than it really does."], "caution": "The crystal's structure or ground state is in some doubt; see the notes after the results.", "structure": {"cell": {"a": 5.43, "b": 9.421, "c": 11.662, "beta": 90.11}, "sites": [["Zn", "4e", 0, 0.3299, 0.25], ["In", "4a", 0, 0, 0], ["Ti", "4e", 0, 0.6647, 0.25], ["F", "8f", 0.1206, 0.4985, 0.6591], ["F", "8f", 0.1806, 0.1927, 0.6584], ["F", "8f", 0.1924, 0.1884, 0.156]], "relaxed_in": "r²SCAN+U (U = 1.4 eV on Ti)", "starting_structure": "a calculated one from the Alexandria database"}, "values": {"mean_charges_e": {"Zn": 1.51, "In": 0.99, "Ti": 2.2, "F": -0.78}, "mean_basin_volumes_Å3": {"Zn": 8.8, "In": 30.8, "Ti": 8.3, "F": 16.1}}, "ground_state": {"method": "r²SCAN+U", "program": "our DFT code", "energy_above_hull_meV_per_atom": 56, "magnetic_order": "ferromagnetic", "kind_of_order_is_decided_in_this_method": false}, "notes_on_the_results": {"notes": ["The basins leave out 3% of the cell, where the density is under 0.001 electrons per bohr³.", "The remaining notes are on the crystal's structure and ground state.", "The crystal's relaxation began in space group P-31c with 18 atoms in the primitive cell, and didn't keep that symmetry.", "The magnetic order is undecided, since the lowest states are too close to rank with confidence."]}, "run_times": {"this_property": ["Our DFT code, r²SCAN+U single point with Bader charges (18 atoms, 147 k-points, spin-polarised): 31 s on 16 vCPUs (AMD EPYC)."]}}